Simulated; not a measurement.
{"material": "amorphous Al₅₃Si₄₇ oxynitride with 15% N", "family": "amorphous high-κ oxides", "design": {"base": "Al", "second": "Si", "second_percent": 47, "third": null, "third_percent": 0, "fourth": null, "fourth_percent": 0, "nitrogen": 15}, "nominal_atomic_percent": {"Al": 20.28, "N": 9.26, "O": 52.48, "Si": 17.98}, "method": "One cell of this glass, which learned potentials quenched from the melt and DFT then relaxed. One cell's values scatter about the glass's. Springs kept the hot anions from pairing. So fast a quench leaves more disorder than a real glass has, and the composition may really crystallise or unmix. VASP then calculated the cells in r²SCAN+rVV10 at one k-point, without spin. A cell counts as relaxed if no force is over 0.15 eV/Å. A learned potential proposes how the ions follow a strain or a field, and directions in which it slides are pinned. That can leave one cell's modulus a fifth too high. The moduli are Voigt's averages, an upper bound. Neighbours are counted within 1.32 times the cation's usual distance to its three nearest anions, and their means are over the cations. The mean bond length averages each kind of bond's median. The formation energy is from the elements' crystals and molecules, whose runs had their own cutoff and k-meshes, with no correction. The electrons' responses are plain r²SCAN's. The spectrum is of independent electrons on a finer mesh, with the empty bands raised by HSE06's shift. Tauc's line is fitted where α is 30,000 to 200,000 per cm, and no gap is given where it ends well below the cells' lowest transitions. The index is at 633 nm, from ε∞ in a finite field, with that spectrum's dispersion.", "check_against_measurements": {"summary": "Against measurements on dense films and bulk glasses of oxides and oxynitrides, this method's mean error, and its root-mean-square error in a change, were: density 1% low and 5% (45 cases); Young's modulus 18% low and 21% (29 cases); index 1% high and 3% (34 cases); dielectric constant κ 3% low and 37% (76 cases); Tauc gap 13% low and 23% (31 cases, and 1 with no value). Over amorphous materials of all sorts, they were 1% high and 2% for 50 bond lengths, and 1% high and 13% for 53 coordination numbers. No formation energy or thermal conductivity was compared.", "properties": {"density": {"bar": "met", "least_change_taken_as_resolved": "12%"}, "Young's modulus": {"bar": "missed, with an error in a change of 21% (23% among films), against a bar of 11% and 64% for predicting no change", "least_change_taken_as_resolved": "26%"}, "refractive index": {"bar": "missed, with an error in a change of 4.1% among films, against a bar of 3.5% and 19% for predicting no change", "least_change_taken_as_resolved": "7%"}, "dielectric constant κ": {"bar": "missed, with an error in a change of 37% (45% among films), against a bar of 15% and 90% for predicting no change", "least_change_taken_as_resolved": "57%"}, "Tauc gap": {"bar": "missed, with an error in a change of 23%, against a bar of 9% and 39% for predicting no change", "least_change_taken_as_resolved": "26%"}, "mean bond length": {"bar": "missed, with an error in a change of 2.7% among films, against a bar of 2% and 22% for predicting no change", "least_change_taken_as_resolved": "4%"}, "mean coordination number": {"bar": "missed, with an error in a change of 13% (15% among films), against a bar of 10% and 69% for predicting no change", "least_change_taken_as_resolved": "17%"}}}, "atoms_in_the_cell": {"Al": 20, "N": 10, "O": 53, "Si": 19}, "density_g_per_cm3": 2.692, "youngs_modulus_gpa": 118.737, "mean_coordination": 4.231, "mean_bond_length_angstrom": 1.745, "formation_energy_ev_per_atom": -2.706, "static_dielectric_constant": 6.78, "refractive_index": 1.632, "tauc_gap_ev": 5.665, "bulk_modulus_gpa": 84.086, "shear_modulus_gpa": 46.944, "electronic_dielectric_constant": 2.62, "hse06_gap_between_levels_at_gamma_ev": 4.938, "failures": [], "structure_from_the_learned_potential": {"cubic_cell_side_angstrom": 10.833, "positions_angstrom": {"Al": [[3.418, 5.074, 1.185], [1.774, 5.15, 3.723], [7.376, 9.821, 8.807], [8.75, 2.226, 6.28], [5.5, 9.336, 4.278], [3.658, 3.441, 4.897], [0.679, 2.037, 4.482], [2.654, 6.402, 9.298], [6.897, 3.042, 3.676], [2.242, 7.778, 1.521], [1.896, 2.547, 2.117], [4.979, 6.032, 3.652], [3.948, 1.618, 7.376], [7.024, 4.312, 8.041], [2.817, 3.004, 10.152], [5.846, 1.134, 4.819], [5.093, 7.163, 6.863], [0.048, 7.982, 7.935], [5.174, 8.135, 1.79], [2.645, 10.473, 5.195]], "N": [[8.257, 5.453, 8.861], [10.701, 4.774, 3.847], [9.302, 0.487, 6.215], [3.621, 3.19, 6.699], [6.166, 7.123, 8.328], [3.125, 10.685, 7.189], [4.177, 10.7, 4.087], [5.476, 9.776, 8.849], [1.57, 5.001, 5.671], [3.767, 5.951, 7.28]], "O": [[7.15, 4.557, 6.343], [4.566, 6.21, 1.892], [3.685, 7.806, 9.198], [8.248, 0.409, 9.197], [5.774, 6.483, 5.422], [8.402, 6.395, 4.917], [4.931, 8.882, 6.195], [1.362, 6.706, 7.946], [1.709, 9.404, 4.16], [6.634, 1.342, 3.027], [0.049, 8.315, 9.581], [1.284, 2.682, 0.209], [5.687, 8.037, 0.151], [7.527, 9.495, 7.123], [2.451, 0.87, 2.066], [5.115, 7.793, 3.569], [10.387, 2.87, 5.629], [9.272, 7.455, 7.224], [2.869, 4.491, 9.101], [5.39, 0.758, 6.729], [3.87, 3.525, 0.546], [3.63, 5.059, 4.169], [8.154, 8.37, 9.492], [6.496, 4.903, 3.745], [1.809, 6.963, 3.143], [3.066, 1.615, 9.02], [10.148, 10.53, 0.107], [6.814, 10.419, 4.909], [0.12, 2.326, 2.802], [10.238, 4.257, 1.183], [10.641, 4.045, 9.353], [4.897, 0.428, 1.348], [2.481, 7.532, 5.669], [5.124, 2.706, 4.329], [6.286, 9.535, 2.494], [7.362, 2.214, 5.256], [7.659, 0.35, 0.851], [2.262, 2.663, 4.084], [0.367, 9.365, 6.922], [5.417, 3.961, 8.532], [10.069, 5.004, 6.881], [0.009, 7.37, 5.049], [8.463, 3.371, 2.977], [8.542, 3.121, 7.865], [1.764, 10.246, 9.855], [8.87, 8.956, 4.959], [3.542, 9.057, 1.817], [0.94, 8.778, 1.116], [2.486, 6.401, 0.291], [9.429, 2.158, 10.756], [0.678, 0.884, 7.959], [2.112, 4.36, 2.168], [1.085, 0.621, 5.44]], "Si": [[0.037, 0.082, 6.667], [6.434, 0.229, 1.878], [5.241, 8.169, 9.459], [9.322, 7.545, 5.544], [2.25, 6.202, 6.584], [8.873, 0.639, 10.642], [9.492, 4.451, 8.289], [7.056, 5.552, 5.146], [0.474, 9.467, 10.601], [10.813, 4.523, 5.516], [2.08, 0.299, 8.572], [1.437, 7.892, 4.468], [9.967, 3.754, 2.717], [8.149, 10.127, 5.82], [3.69, 10.724, 2.336], [4.006, 4.367, 7.823], [7.848, 7.079, 8.607], [4.843, 10.092, 7.326], [10.579, 3.267, 10.79]]}}, "structure_relaxed_by_dft": {"cubic_cell_side_angstrom": 10.834, "positions_angstrom": {"Al": [[3.42, 5.073, 1.182], [1.775, 5.153, 3.722], [7.38, 9.824, 8.802], [8.76, 2.224, 6.286], [5.5, 9.334, 4.282], [3.664, 3.433, 4.888], [0.677, 2.035, 4.478], [2.66, 6.404, 9.287], [6.901, 3.039, 3.675], [2.245, 7.774, 1.524], [1.894, 2.547, 2.122], [4.977, 6.03, 3.658], [3.956, 1.622, 7.384], [7.023, 4.302, 8.06], [2.818, 3.007, 10.151], [5.859, 1.136, 4.823], [5.084, 7.164, 6.866], [0.047, 7.986, 7.941], [5.176, 8.124, 1.796], [2.646, 10.476, 5.195]], "N": [[8.261, 5.459, 8.858], [10.705, 4.764, 3.846], [9.312, 0.481, 6.203], [3.612, 3.187, 6.692], [6.159, 7.13, 8.333], [3.126, 10.681, 7.201], [4.18, 10.704, 4.085], [5.486, 9.784, 8.852], [1.567, 5.014, 5.667], [3.757, 5.952, 7.293]], "O": [[7.133, 4.554, 6.361], [4.556, 6.215, 1.899], [3.677, 7.818, 9.179], [8.256, 0.412, 9.185], [5.765, 6.478, 5.428], [8.4, 6.38, 4.93], [4.934, 8.881, 6.2], [1.359, 6.713, 7.947], [1.7, 9.417, 4.161], [6.643, 1.337, 3.025], [0.051, 8.323, 9.588], [1.285, 2.686, 0.208], [5.672, 8.029, 0.152], [7.531, 9.503, 7.121], [2.451, 0.871, 2.056], [5.127, 7.789, 3.577], [10.391, 2.866, 5.631], [9.276, 7.462, 7.227], [2.854, 4.486, 9.097], [5.385, 0.759, 6.719], [3.879, 3.525, 0.542], [3.629, 5.054, 4.171], [8.151, 8.377, 9.498], [6.491, 4.898, 3.752], [1.818, 6.966, 3.144], [3.069, 1.619, 9.024], [10.147, 10.534, 0.111], [6.813, 10.417, 4.906], [0.118, 2.327, 2.796], [10.235, 4.265, 1.175], [10.647, 4.048, 9.349], [4.899, 0.427, 1.343], [2.485, 7.539, 5.665], [5.134, 2.702, 4.328], [6.28, 9.535, 2.491], [7.373, 2.209, 5.257], [7.655, 0.352, 0.837], [2.265, 2.66, 4.08], [0.377, 9.363, 6.924], [5.407, 3.961, 8.537], [10.067, 5.006, 6.876], [0.01, 7.37, 5.042], [8.459, 3.377, 2.97], [8.544, 3.121, 7.868], [1.766, 10.255, 9.872], [8.859, 8.943, 4.953], [3.545, 9.054, 1.827], [0.947, 8.786, 1.134], [2.497, 6.409, 0.284], [9.433, 2.161, 10.754], [0.681, 0.882, 7.966], [2.111, 4.361, 2.164], [1.093, 0.626, 5.446]], "Si": [[0.043, 0.081, 6.667], [6.438, 0.226, 1.873], [5.233, 8.177, 9.46], [9.324, 7.535, 5.547], [2.246, 6.207, 6.584], [8.876, 0.643, 10.636], [9.494, 4.456, 8.287], [7.048, 5.546, 5.157], [0.476, 9.47, 10.616], [10.818, 4.519, 5.514], [2.085, 0.296, 8.58], [1.437, 7.901, 4.464], [9.965, 3.758, 2.712], [8.154, 10.125, 5.813], [3.689, 10.722, 2.335], [3.997, 4.362, 7.816], [7.836, 7.078, 8.624], [4.846, 10.092, 7.332], [10.584, 3.271, 10.788]]}}, "run_times": ["melt and quench on the learned potential PET-MAD-S 1.6 (with VASP's single points, to correct its pressure), 6 runs (97 to 102 atoms): 3,595 to 14,455 s each on 4 vCPUs (AMD EPYC, Intel Xeon).", "r²SCAN+rVV10 relaxation in VASP, 6 runs (97 to 102 atoms): 211 to 475 s each on 16 vCPUs (AMD EPYC, Intel Xeon).", "r²SCAN response to a field in VASP, 4 runs (99 to 102 atoms): 532 to 2,235 s each on 16 vCPUs (AMD EPYC, Intel Xeon).", "r²SCAN+rVV10 force constants in VASP, 4 runs (99 to 102 atoms): 295 to 705 s each on 16 vCPUs (AMD EPYC, Intel Xeon).", "r²SCAN+rVV10 elastic constants in VASP, 6 runs (97 to 102 atoms): 428 to 871 s each on 16 vCPUs (AMD EPYC, Intel Xeon).", "HSE06 levels in VASP, 4 runs (99 to 102 atoms): 140 to 185 s each on 16 vCPUs (AMD EPYC).", "r²SCAN optical spectrum in VASP, 4 runs (99 to 102 atoms): 440 to 639 s each on 16 vCPUs (AMD EPYC).", "r²SCAN response to a field in VASP (again, by damped steps, as the Born charges had missed their sum rule) (102 atoms): 2,132 s on 16 vCPUs (AMD EPYC)."]}